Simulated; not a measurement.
{"material": "amorphous Zn₇₆Mg₂₄ oxide", "family": "amorphous oxide semiconductors", "design": {"base": "Zn", "second": "Mg", "second_percent": 24, "third": null, "third_percent": 0, "fourth": null, "fourth_percent": 0}, "nominal_atomic_percent": {"Mg": 12.0, "O": 50.0, "Zn": 38.0}, "method": "One cell of this glass, which learned potentials quenched from the melt and DFT then relaxed. One cell's values scatter about the glass's. Springs kept the hot anions from pairing. So fast a quench leaves more disorder than a real glass has, and the composition may really crystallise or unmix. VASP then calculated the cells in r²SCAN+rVV10 at one k-point, without spin. A cell counts as relaxed if no force is over 0.15 eV/Å. A learned potential proposes how the ions follow a strain or a field, and directions in which it slides are pinned. That can leave one cell's modulus a fifth too high. The moduli are Voigt's averages, an upper bound. Neighbours are counted within 1.32 times the cation's usual distance to its three nearest anions, and their means are over the cations. The mean bond length averages each kind of bond's median. The formation energy is from the elements' crystals and molecules, whose runs had their own cutoff and k-meshes, with no correction. The electrons' responses are plain r²SCAN's. ε∞ is from our DFT code, by perturbation theory on a 3×3×3 mesh, with the cells as VASP had relaxed them. The ions' part of κ is VASP's, with Born charges from a finite field at one k-point. The spectrum is VASP's, of independent electrons on a 3×3×3 mesh, with the empty bands raised by HSE06's shift. Tauc's line is fitted where α is 30,000 to 200,000 per cm, and no gap is given where it ends well below the cells' lowest transitions. The index is at 633 nm, from our DFT code's ε∞, with that spectrum's dispersion.", "check_against_measurements": {"summary": "Against measurements on dense films and bulk glasses of oxides and oxynitrides, this method's mean error, and its root-mean-square error in a change, were: density 1% low and 5% (45 cases); Young's modulus 18% low and 21% (29 cases); index 1% high and 3% (34 cases); dielectric constant κ 3% low and 37% (76 cases); Tauc gap 13% low and 23% (31 cases, and 1 with no value). Over amorphous materials of all sorts, they were 1% high and 2% for 50 bond lengths, and 1% high and 13% for 53 coordination numbers. No formation energy or thermal conductivity was compared. Those cases had ε∞ from VASP's finite field at one k-point, so the index and κ with our DFT code's ε∞ haven't been compared with measurements.", "properties": {"density": {"bar": "met", "least_change_taken_as_resolved": "12%"}, "Young's modulus": {"bar": "missed, with an error in a change of 21% (23% among films), against a bar of 11% and 64% for predicting no change", "least_change_taken_as_resolved": "26%"}, "refractive index": {"bar": "missed, with an error in a change of 4.1% among films, against a bar of 3.5% and 19% for predicting no change", "least_change_taken_as_resolved": "7%"}, "dielectric constant κ": {"bar": "missed, with an error in a change of 37% (45% among films), against a bar of 15% and 90% for predicting no change", "least_change_taken_as_resolved": "57%"}, "mean bond length": {"bar": "missed, with an error in a change of 2.7% among films, against a bar of 2% and 22% for predicting no change", "least_change_taken_as_resolved": "4%"}, "mean coordination number": {"bar": "missed, with an error in a change of 13% (15% among films), against a bar of 10% and 69% for predicting no change", "least_change_taken_as_resolved": "17%"}}}, "atoms_in_the_cell": {"Mg": 12, "O": 50, "Zn": 38}, "density_g_per_cm3": 4.885, "youngs_modulus_gpa": 95.52, "mean_coordination": 4.08, "mean_bond_length_angstrom": 1.983, "formation_energy_ev_per_atom": -1.836, "static_dielectric_constant": 11.309, "refractive_index": 2.009, "bulk_modulus_gpa": 101.276, "shear_modulus_gpa": 35.567, "electronic_dielectric_constant": 3.839, "hse06_gap_between_levels_at_gamma_ev": 2.702, "failures": [], "structure_from_the_learned_potential": {"cubic_cell_side_angstrom": 10.695, "positions_angstrom": {"Mg": [[10.529, 0.555, 9.639], [3.421, 5.223, 2.336], [8.947, 6.306, 0.459], [6.926, 8.71, 9.782], [9.132, 2.485, 4.114], [0.348, 4.338, 2.287], [8.832, 8.951, 7.588], [2.774, 0.005, 10.662], [4.094, 4.903, 5.692], [5.158, 2.724, 1.315], [8.19, 0.393, 1.599], [2.023, 10.469, 7.859]], "O": [[0.227, 3.983, 8.231], [4.373, 1.45, 10.661], [9.634, 9.258, 5.812], [1.947, 0.762, 1.661], [5.33, 1.142, 2.555], [5.087, 3.272, 5.992], [4.05, 6.626, 1.04], [8.863, 1.744, 6.019], [9.768, 8.301, 2.677], [5.753, 5.398, 9.341], [7.089, 10.457, 0.119], [7.335, 10.179, 8.031], [3.375, 3.332, 1.823], [6.473, 2.256, 8.408], [8.092, 4.487, 7.325], [6.275, 4.309, 1.501], [0.575, 3.195, 0.751], [9.34, 5.302, 2.147], [2.759, 6.525, 8.759], [7.836, 4.039, 4.351], [4.021, 9.384, 0.823], [10.547, 0.575, 3.746], [9.249, 1.919, 9.123], [1.634, 5.606, 2.925], [7.873, 7.45, 8.386], [7.277, 7.425, 0.648], [2.275, 4.742, 6.243], [10.412, 7.391, 10.569], [2.043, 8.576, 3.287], [1.129, 1.309, 6.699], [3.887, 0.555, 7.612], [7.159, 6.771, 3.809], [4.906, 6.618, 6.456], [4.587, 5.499, 3.888], [5.119, 8.396, 8.735], [7.6, 9.935, 3.067], [8.51, 4.597, 10.255], [1.647, 1.212, 9.503], [2.212, 8.844, 6.42], [10.501, 6.439, 4.872], [0.023, 6.97, 7.672], [2.261, 9.196, 9.422], [3.179, 3.383, 9.05], [5.831, 0.202, 5.744], [0.284, 3.292, 4.039], [9.956, 0.019, 0.731], [8.764, 2.164, 2.166], [10.446, 9.885, 8.279], [4.711, 8.847, 3.94], [2.97, 0.85, 4.548]], "Zn": [[6.88, 3.774, 5.999], [1.107, 4.937, 4.799], [0.428, 7.94, 5.997], [0.609, 7.201, 3.136], [1.364, 5.515, 7.744], [5.361, 0.001, 0.923], [7.208, 1.067, 6.741], [5.874, 6.042, 0.562], [0.032, 1.566, 1.761], [3.768, 8.191, 2.297], [1.676, 2.624, 8.04], [6.345, 4.894, 3.381], [5.441, 7.204, 4.643], [4.566, 1.964, 8.798], [10.195, 0.294, 6.551], [1.213, 1.772, 4.814], [3.912, 5.076, 9.107], [3.074, 9.512, 4.819], [8.867, 5.791, 4.043], [0.692, 8.151, 9.113], [9.45, 2.988, 7.406], [1.227, 10.198, 2.898], [3.473, 7.697, 7.366], [9.089, 6.012, 7.879], [4.314, 1.518, 5.883], [9.29, 9.704, 4.012], [7.588, 0.96, 9.393], [2.418, 2.698, 0.147], [7.64, 8.062, 2.457], [10.186, 8.887, 0.888], [5.903, 10.47, 3.869], [3.37, 1.572, 2.775], [5.358, 9.972, 7.567], [7.109, 4.0, 9.031], [8.193, 3.838, 1.45], [3.625, 7.944, 10.152], [6.122, 6.779, 7.947], [10.111, 3.531, 9.981]]}}, "structure_relaxed_by_dft": {"cubic_cell_side_angstrom": 10.673, "positions_angstrom": {"Mg": [[10.504, 0.569, 9.613], [3.411, 5.209, 2.324], [8.931, 6.311, 0.462], [6.91, 8.697, 9.751], [9.103, 2.477, 4.098], [0.346, 4.336, 2.275], [8.83, 8.908, 7.578], [2.778, 0.01, 10.639], [4.075, 4.888, 5.681], [5.148, 2.716, 1.296], [8.176, 0.393, 1.6], [2.016, 10.462, 7.845]], "O": [[0.204, 3.992, 8.204], [4.372, 1.437, 10.633], [9.61, 9.23, 5.8], [1.939, 0.758, 1.652], [5.336, 1.167, 2.557], [5.068, 3.262, 5.973], [4.042, 6.605, 1.036], [8.841, 1.734, 5.989], [9.746, 8.293, 2.655], [5.737, 5.375, 9.328], [7.075, 10.427, 0.13], [7.333, 10.141, 8.037], [3.371, 3.328, 1.807], [6.46, 2.239, 8.383], [8.063, 4.478, 7.304], [6.268, 4.294, 1.484], [0.571, 3.194, 0.749], [9.323, 5.306, 2.139], [2.73, 6.53, 8.75], [7.822, 4.028, 4.335], [4.0, 9.365, 0.85], [10.522, 0.572, 3.724], [9.221, 1.927, 9.096], [1.633, 5.596, 2.916], [7.865, 7.421, 8.39], [7.264, 7.422, 0.642], [2.262, 4.672, 6.242], [10.422, 7.357, 10.55], [2.031, 8.547, 3.311], [1.123, 1.311, 6.68], [3.876, 0.544, 7.594], [7.147, 6.757, 3.807], [4.883, 6.593, 6.453], [4.571, 5.479, 3.878], [5.107, 8.372, 8.716], [7.583, 9.92, 3.06], [8.499, 4.62, 10.211], [1.645, 1.215, 9.472], [2.205, 8.838, 6.421], [10.484, 6.422, 4.865], [0.016, 6.964, 7.652], [2.271, 9.192, 9.406], [3.172, 3.386, 9.028], [5.827, 0.189, 5.743], [0.274, 3.283, 4.01], [9.928, 0.029, 0.72], [8.74, 2.162, 2.155], [10.429, 9.869, 8.266], [4.706, 8.827, 3.942], [2.963, 0.855, 4.534]], "Zn": [[6.86, 3.768, 5.979], [1.105, 4.92, 4.787], [0.44, 7.927, 5.974], [0.59, 7.178, 3.115], [1.356, 5.514, 7.722], [5.354, 10.664, 0.94], [7.2, 1.06, 6.749], [5.872, 6.033, 0.556], [0.034, 1.568, 1.765], [3.757, 8.158, 2.314], [1.679, 2.647, 7.993], [6.329, 4.876, 3.367], [5.432, 7.181, 4.645], [4.551, 1.965, 8.77], [10.167, 0.289, 6.539], [1.199, 1.761, 4.797], [3.888, 5.089, 9.111], [3.074, 9.497, 4.819], [8.851, 5.779, 4.047], [0.721, 8.125, 9.085], [9.42, 2.985, 7.372], [1.222, 10.158, 2.874], [3.481, 7.708, 7.372], [9.086, 5.966, 7.925], [4.3, 1.506, 5.874], [9.266, 9.684, 4.008], [7.571, 0.958, 9.393], [2.406, 2.685, 0.136], [7.619, 8.049, 2.455], [10.179, 8.877, 0.862], [5.888, 10.456, 3.858], [3.361, 1.573, 2.767], [5.359, 9.944, 7.543], [7.088, 3.982, 9.011], [8.183, 3.836, 1.434], [3.617, 7.932, 10.152], [6.121, 6.75, 7.929], [10.09, 3.532, 9.958]]}}, "run_times": ["melt and quench on the learned potential PET-MAD-S 1.6, 3 runs (100 atoms): 2,295 to 3,267 s each on 16 vCPUs (AMD EPYC, Intel Xeon).", "r²SCAN response to a field in our DFT code, 4 runs (100 atoms): 26 to 27 s each on one H100."]}